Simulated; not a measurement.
{"formula": "KUS3", "space_group": "Pm-3m", "property": "orbital make-up of the electronic states", "method": {"name": "r²SCAN+rVV10, with Löwdin's projections of the states", "program": "our DFT code", "known_error": "In our tests on 61 crystals, our DFT code and VASP agreed within 0.05 eV on a centre and 1 point on a share nine times in ten, but another choice of orbitals often changes a share by 10 to 60% of itself, and typically moves a centre by 0.1 eV, or by 0.3 for an early metal's d and 0.7 for a metal's p."}, "notes": ["Our DFT code projects the states on free atoms' orbitals, made orthogonal by Löwdin's method, and our own script averages over energy, so counts and shares are approximate.", "A shell's centre is the mean energy of the middle 80% of its filled states, over all its element's atoms, and its marks are the means around their 10% and 90% points. Its count includes its share of the bonds, so a formally empty shell has one too.", "Energies are from the valence-band top, and states are counted down to −12 eV, or −17 for K 3p, U 6d and S 3p. A shell may have gaps between its marks, so its centre is a mean and needn't be a level. Weight in a distant band can pull a mark far out, and the centre too.", "In reality the 5f states of U are much changed by spin–orbit coupling and by correlation, which are left out, so their figures are only a rough guide.", "The shares of the highest filled and the lowest empty state are means over any states that are degenerate with them. Those within 0.3 eV can differ, since a flatter band nearby can outweigh that state.", "The rest of the states lies in shells that aren't named, such as most elements' outer s, or in no orbital, as between the atoms. Most metals' empty p shells aren't projected on, so their neighbours' counts and shares take in part of that weight.", "The d shell of U is wide enough to take in part of the neighbours' states, so its weight in the filled states can be too high.", "The remaining notes are on the crystal's structure and ground state.", "A partly filled 5f shell has several states in r²SCAN, and a calculation can end in one that is up to 0.1 eV per atom above the lowest, with another gap and another ranking of the magnetic orders.", "The ground state's moments on uranium are the spins alone, without the orbital moments that spin–orbit coupling brings. The real moments on uranium, and their order, may be quite different, or they may vanish.", "r²SCAN puts the filled 5f levels of uranium too high and the empty ones too low, so the real gap may be much wider than r²SCAN's.", "r²SCAN+rVV10 can choose the wrong magnetic order, or give one to a crystal that really has none."], "values": {"filled_shells": {"K 3p": {"electrons_per_atom": 6.0, "centre_eV": -13.28, "lower_mark_eV": -13.3, "upper_mark_eV": -13.2}, "U 6d": {"electrons_per_atom": 2.7, "centre_eV": null, "lower_mark_eV": null, "upper_mark_eV": -2.0}, "U 5f": {"electrons_per_atom": 2.9, "centre_eV": -1.1, "lower_mark_eV": -2.4, "upper_mark_eV": -0.2}, "S 3p": {"electrons_per_atom": 4.5, "centre_eV": -2.09, "lower_mark_eV": -3.5, "upper_mark_eV": -0.8}}, "shares_within_0.3_eV_of_the_valence_band_top_percent": {"U 5f": 74, "S 3p": 26}, "shares_within_0.3_eV_of_the_conduction_band_bottom_percent": {"U 5f": 84, "S 3p": 9, "U 6d": 3, "the rest": 5}, "shares_of_the_highest_filled_state_percent": {"S 3p": 100}, "shares_of_the_lowest_empty_state_percent": {"U 5f": 90, "S 3p": 4, "the rest": 6}}, "structure": {"cell": {"a": 5.17}, "sites": [["K", "1a", 0, 0, 0], ["U", "1b", 0.5, 0.5, 0.5], ["S", "3c", 0, 0.5, 0.5]], "relaxed_in": "r²SCAN+rVV10", "starting_structure": "a calculated one, made by putting other elements into a structure from the Materials Project or the Crystallography Open Database and relaxing it with the learned potential PET-OMat"}, "ground_state": {"method": "r²SCAN+rVV10", "program": "our DFT code", "energy_above_hull_meV_per_atom": 13, "magnetic_order": "antiferromagnetic"}, "notes_on_the_results": {"notes": ["Part of U 6d lies far down, among the s bands, which pull its lower mark down to −12.0 eV, and can pull its centre too, which comes out at −4.60 eV, so neither is given as a value.", "The highest energy at which K 3p holds most of the states is −13.21 eV, and the next band begins 0.50 eV above that."]}, "run_times": {"this_property": ["Our DFT code, r²SCAN+rVV10 single point with density of states (10 atoms, 5×5×5 k-mesh, 10×10×10 k-mesh for the density of states, spin-polarised): 9 s on 16 vCPUs (AMD EPYC)."]}}